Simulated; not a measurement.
{"formula": "Cs2Pt(CN)4Br2", "space_group": "C2/c", "property": "refractive index and optical absorption", "method": {"name": "r²SCAN by independent particles, moved to HSE06's gap, without excitons, local fields, phonons or spin–orbit coupling", "program": "dft", "known_error": "In our tests on 54 crystals with direct gaps over 1.2 eV, it missed the refractive index measured below the gap by 3% on average, while Abbe numbers were about a quarter too high, and absorption near the edge was often only half the measured."}, "notes": ["If p, d or f levels of Pt form a band edge, spin–orbit coupling mixes them, which can brighten a weak or forbidden transition, though not one that parity forbids, and can shrink the spread between polarisations.", "The onsets share the error of HSE06's gap. In our tests on nine compounds of Pd, Pt or Ir without moments, none an oxide, fluoride or chloride, HSE06 missed the measured gap by 0.3 eV on average, either way.", "The remaining notes are on the crystal's structure and ground state.", "In our tests on compounds of Rh, Ir, Pd, Pt or Au with oxygen or a halogen, the gap in r²SCAN was typically 30 to 50% narrower than HSE06's, which may itself be too wide.", "With spin–orbit coupling a gap in r²SCAN is usually too narrow, so it needn't be nearer the real one than the gap without."], "caution": "Some of these results are doubtful; see the notes after them.", "values": {"refractive_index_at_long_wavelengths": 1.77, "electronic_permittivity": 3.15, "refractive_index_at_589_nm": 1.82, "refractive_index_at_589_nm_by_polarisation": {"at 6° from a": 1.74, "nearly perpendicular to the ab plane": 1.82, "along b": 1.9}, "birefringence_at_long_wavelengths": 0.118, "birefringence_at_589_nm": 0.16, "abbe_number": 21, "onset_of_direct_absorption_at_1_per_μm_eV": 3.75, "onset_above_band_gap_eV": 0.23, "onset_of_direct_absorption_at_10_per_μm_eV": 4.47, "direct_absorption_at_589_nm_per_μm": 0, "efficiency_of_an_ideal_solar_cell_0.5_μm_thick_by_direct_absorption_percent": 0.4}, "structure": {"cell": {"a": 18.76, "b": 7.182, "c": 12.767, "beta": 132.6}, "sites": [["Cs", "8f", 0.1859, 0.4918, 0.0389], ["Pt", "4a", 0, 0, 0], ["C", "8f", 0.0643, 0.1699, 0.6673], ["C", "8f", 0.1182, 0.0196, 0.5274], ["N", "8f", 0.1046, 0.2676, 0.7649], ["N", "8f", 0.1875, 0.0363, 0.5458], ["Br", "8f", 0.0707, 0.2779, 0.1615]], "relaxed_in": "r²SCAN", "starting_structure": "a calculated one from the Open Quantum Materials Database"}, "ground_state": {"method": "r²SCAN", "program": "dft", "energy_above_hull_meV_per_atom": 331, "magnetic_order": "none"}, "notes_on_the_results": {"notes": ["Every transition is moved up by 0.96 eV, which makes the least direct gap 3.64 eV, as in HSE06. The band gap in HSE06 is 3.52 eV, and without phonons nothing is absorbed between the two.", "The transition across r²SCAN's least direct gap, at Γ, is forbidden or nearly so: its Kane energy 2|p|²/m is under 0.01 eV. The first transition at that point whose mean Kane energy is 1 eV or more lies 0.92 eV higher.", "Some polarisation reaches 1 per μm at 3.73 eV, and at 4.11 eV all of them do, a spread of 0.38 eV. The first polarisation lies along b and the last along b, 0° apart. In between, the strongest absorption falls back to 1.3 per μm, at 3.98 eV.", "Up to 11 eV, the mean ε₂, smoothed by 0.1 eV, has peaks of 5.3 at 4.6 eV, 2.1 at 6.3 eV, 4.5 at 7.9 eV and 4.9 at 9.2 eV.", "Spin–orbit coupling, which is left out, narrows the least direct gap by 0.09 eV, and may move the onsets by as much."]}, "run_times": {"this_property": ["HSE06 single point with band energies (26 atoms, 24 k-points, bands at 3 k-points): 73 s on 32 vCPUs (Intel Xeon).", "r²SCAN single point with independent-particle optics (26 atoms, 30 k-points, 212 bands, k·p interpolation between the k-points): 2.3 min on 4 vCPUs (Intel Xeon).", "r²SCAN single point with independent-particle optics (26 atoms, 30 k-points, 1 k-point for the optics, 62 empty bands): 10 s on 16 vCPUs (AMD EPYC).", "Together these used 51 vCPU-minutes."]}}